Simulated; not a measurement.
{"formula": "ThSbTe", "space_group": "P4/nmm", "property": "band gap", "method": {"name": "HSE06, without phonons or spin–orbit coupling, but for the values that name the coupling", "program": "dft", "known_error": "In our tests HSE06 closed several narrow gaps, of up to 0.3 eV, and an optical one of 0.75 eV. A zero can also be false where the real crystal has a lower symmetry."}, "notes": ["The calculation keeps the crystal's symmetry, so it could miss a gap that needs orbitals or charges to order, or atoms to pair."], "structure": {"origin_choice": 2, "cell": {"a": 4.429, "c": 9.121}, "sites": [["Th", "2c", 0.25, 0.25, 0.2644], ["Sb", "2a", 0.75, 0.25, 0], ["Te", "2c", 0.25, 0.25, 0.63]], "relaxed_in": "r²SCAN+rVV10", "starting_structure": "a calculated one from the Materials Project"}, "values": {"band_gap_eV": 0.0, "band_gap_with_spin_orbit_eV": 0.0}, "ground_state": {"method": "r²SCAN+rVV10", "program": "dft", "energy_above_hull_meV_per_atom": 0, "band_gap_eV": 0.0, "band_gap_with_spin_orbit_eV": 0.0, "magnetic_order": "none"}, "notes_on_the_results": {"notes": ["When HSE06 is made self-consistent with spin–orbit coupling, there is still no gap."]}, "run_times": {"this_property": ["HSE06 single point with band energies (6 atoms, 72 k-points, bands at 6 k-points): 92 s on 16 vCPUs (AMD EPYC).", "r²SCAN+SOC single point with band energies (6 atoms, 144 k-points, with a search for the band edges over many further k-points): 18 s on 16 vCPUs (AMD EPYC).", "HSE06+SOC single point with band energies (6 atoms, 72 k-points, bands at 3 k-points): 6.8 min on 16 vCPUs (AMD EPYC).", "r²SCAN single point, 2 runs (6 atoms): 5 s (75 k-points) and 11 s (486 k-points) on 4 vCPUs (AMD EPYC).", "r²SCAN single point with band energies (6 atoms, 294 k-points, bands at 126 k-points): 16 s on 4 vCPUs (AMD EPYC).", "Together these used 2.4 vCPU-hours."]}}